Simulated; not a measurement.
{"series": "Al0.67Sc0.33N with n Ga on cation sites, in a cell of 48 formula units, as a film at -1% strain", "what_changes": "the number n", "about": "These values are gathered from the members' own records, and the series may have further members that aren't given here. A pair of members is compared in the methods that have both. The methods disagree on it if two put it in opposite orders, each by more than any stated margin, and it's otherwise too close to tell if one is within that margin. Signs are counted likewise. A percentage is null where the mean size is within the margin. Agreement between methods doesn't show that they're right.", "quantities": [{"quantity": "the wurtzite phase's gap, in eV", "methods_and_checks": ["DFT, from structures that the learned potential PET-MAD proposed. Each semilocal functional has its own relaxations, and any other method is a single point on those of r²SCAN+rVV10. A film is a bulk cell, strained from its own composition's stress-free wurtzite phase. The gap counts a defect's level. The nearest checks against measurements follow. The HSE06 gap, against AlScN, AlBN, AlYN and ZnMgO films: 12% off on 13 values (mark 10%); the changes are 39% off; 7 of 8 go the right way. This missed our marks."], "members": [{"member": "n = 0 (Al32Sc16N48)", "r²SCAN+rVV10": 3.87, "r²SCAN": 3.89, "PBEsol": 3.41, "LDA": 3.37, "HSE06": 4.79}, {"member": "n = 4 (Al28Sc16Ga4N48)", "r²SCAN+rVV10": 3.88, "r²SCAN": 3.91, "PBEsol": 3.42, "LDA": 3.38, "HSE06": 4.8}, {"member": "n = 8 (Al24Sc16Ga8N48)", "r²SCAN+rVV10": 3.89, "r²SCAN": 3.92, "PBEsol": 3.43, "LDA": 3.4, "HSE06": 4.78}], "agreement": {"margin": 0.03, "all methods": {"on_each_member's_sign": {"agree": 3, "disagree": 0}, "on_each_pair's_order": {"agree": 0, "disagree": 0, "too_close_to_tell": 3}}, "r²SCAN against r²SCAN+rVV10": {"on_each_member's_sign": {"agree": 3, "disagree": 0}, "on_each_pair's_order": {"agree": 0, "disagree": 0, "too_close_to_tell": 3}, "mean_difference": 0.0267, "mean_absolute_difference_as_percent_of_the_mean_size": 0.7, "mean_absolute_difference_in_changes_between_members_as_percent_of_their_mean_size": null}, "PBEsol against r²SCAN+rVV10": {"on_each_member's_sign": {"agree": 3, "disagree": 0}, "on_each_pair's_order": {"agree": 0, "disagree": 0, "too_close_to_tell": 3}, "mean_difference": -0.46, "mean_absolute_difference_as_percent_of_the_mean_size": 11.9, "mean_absolute_difference_in_changes_between_members_as_percent_of_their_mean_size": null}, "LDA against r²SCAN+rVV10": {"on_each_member's_sign": {"agree": 3, "disagree": 0}, "on_each_pair's_order": {"agree": 0, "disagree": 0, "too_close_to_tell": 3}, "mean_difference": -0.497, "mean_absolute_difference_as_percent_of_the_mean_size": 12.8, "mean_absolute_difference_in_changes_between_members_as_percent_of_their_mean_size": null}, "HSE06 against r²SCAN+rVV10": {"on_each_member's_sign": {"agree": 3, "disagree": 0}, "on_each_pair's_order": {"agree": 0, "disagree": 0, "too_close_to_tell": 3}, "mean_difference": 0.91, "mean_absolute_difference_as_percent_of_the_mean_size": 23.5, "mean_absolute_difference_in_changes_between_members_as_percent_of_their_mean_size": null}}}, {"quantity": "the barrier to uniform reversal by the layered hexagonal structure, in meV per formula unit", "methods_and_checks": ["DFT, from structures that the learned potential PET-MAD proposed. Each semilocal functional has its own relaxations, and any other method is a single point on those of r²SCAN+rVV10. A film is a bulk cell, strained from its own composition's stress-free wurtzite phase. A barrier is its top over the starting state, so it leaves out the larger climb from any lower structure on the way. Barriers have no measured values. The nearest checks against measurements follow, for r²SCAN+rVV10. The steepest slope of a uniform reversal's energy against its polarisation, in stress-free cells, against alloy films' coercive fields: 4.0 times as large on 9 values (mark 50%). This missed our marks. In clamped AlScN it's 6 times. Films switch by nuclei and moving walls. That slope's relative changes, against those of coercive fields: the changes are 39% off; 12 of 14 go the right way. This met our marks."], "members": [{"member": "n = 0 (Al32Sc16N48)", "r²SCAN+rVV10": 299.1, "r²SCAN": 310.7, "PBEsol": 253.0, "LDA": 246.0, "HSE06": 296.8}, {"member": "n = 4 (Al28Sc16Ga4N48)", "r²SCAN+rVV10": 314.2, "r²SCAN": 324.6, "PBEsol": 272.9, "LDA": 268.0, "HSE06": 313.8}, {"member": "n = 8 (Al24Sc16Ga8N48)", "r²SCAN+rVV10": 334.6, "r²SCAN": 343.7, "PBEsol": 296.9, "LDA": 295.3, "HSE06": 335.2}], "agreement": {"margin": 2.0, "all methods": {"on_each_member's_sign": {"agree": 3, "disagree": 0}, "on_each_pair's_order": {"agree": 3, "disagree": 0}}, "r²SCAN against r²SCAN+rVV10": {"on_each_member's_sign": {"agree": 3, "disagree": 0}, "on_each_pair's_order": {"agree": 3, "disagree": 0}, "mean_difference": 10.4, "mean_absolute_difference_as_percent_of_the_mean_size": 3.3, "mean_absolute_difference_in_changes_between_members_as_percent_of_their_mean_size": 7.0}, "PBEsol against r²SCAN+rVV10": {"on_each_member's_sign": {"agree": 3, "disagree": 0}, "on_each_pair's_order": {"agree": 3, "disagree": 0}, "mean_difference": -41.7, "mean_absolute_difference_as_percent_of_the_mean_size": 13.2, "mean_absolute_difference_in_changes_between_members_as_percent_of_their_mean_size": 23.7}, "LDA against r²SCAN+rVV10": {"on_each_member's_sign": {"agree": 3, "disagree": 0}, "on_each_pair's_order": {"agree": 3, "disagree": 0}, "mean_difference": -46.2, "mean_absolute_difference_as_percent_of_the_mean_size": 14.6, "mean_absolute_difference_in_changes_between_members_as_percent_of_their_mean_size": 38.9}, "HSE06 against r²SCAN+rVV10": {"on_each_member's_sign": {"agree": 3, "disagree": 0}, "on_each_pair's_order": {"agree": 3, "disagree": 0}, "mean_difference": -0.7, "mean_absolute_difference_as_percent_of_the_mean_size": 0.3, "mean_absolute_difference_in_changes_between_members_as_percent_of_their_mean_size": 8.2}}}, {"quantity": "the barrier on the lowest free path found, in meV per formula unit", "methods_and_checks": ["DFT, from structures that the learned potential PET-MAD proposed. Each semilocal functional has its own relaxations, and any other method is a single point on those of r²SCAN+rVV10. A film is a bulk cell, strained from its own composition's stress-free wurtzite phase. A barrier is its top over the starting state, so it leaves out the larger climb from any lower structure on the way. On a free path the rows of atoms needn't reverse in step, so its barrier depends on the cell's size. The main method is r²SCAN+rVV10. The other methods have only the saddle that is highest in the main one. Barriers have no measured values. The nearest checks against measurements follow, for r²SCAN+rVV10. The steepest slope of a uniform reversal's energy against its polarisation, in stress-free cells, against alloy films' coercive fields: 4.0 times as large on 9 values (mark 50%). This missed our marks. In clamped AlScN it's 6 times. Films switch by nuclei and moving walls. That slope's relative changes, against those of coercive fields: the changes are 39% off; 12 of 14 go the right way. This met our marks."], "members": [{"member": "n = 0 (Al32Sc16N48)", "r²SCAN+rVV10": 66.5, "r²SCAN": 63.1, "PBEsol": 65.1, "LDA": 67.3, "HSE06": 62.0}, {"member": "n = 4 (Al28Sc16Ga4N48)", "r²SCAN+rVV10": 73.3, "r²SCAN": 69.8, "PBEsol": 70.5, "LDA": 73.7, "HSE06": 68.5}, {"member": "n = 8 (Al24Sc16Ga8N48)", "r²SCAN+rVV10": 74.5, "r²SCAN": 69.8, "PBEsol": 71.3, "LDA": 75.1, "HSE06": 67.4}], "agreement": {"margin": 2.0, "all methods": {"on_each_member's_sign": {"agree": 3, "disagree": 0}, "on_each_pair's_order": {"agree": 2, "disagree": 0, "too_close_to_tell": 1}}, "r²SCAN against r²SCAN+rVV10": {"on_each_member's_sign": {"agree": 3, "disagree": 0}, "on_each_pair's_order": {"agree": 2, "disagree": 0, "too_close_to_tell": 1}, "mean_difference": -3.87, "mean_absolute_difference_as_percent_of_the_mean_size": 5.4, "mean_absolute_difference_in_changes_between_members_as_percent_of_their_mean_size": 16.3}, "PBEsol against r²SCAN+rVV10": {"on_each_member's_sign": {"agree": 3, "disagree": 0}, "on_each_pair's_order": {"agree": 2, "disagree": 0, "too_close_to_tell": 1}, "mean_difference": -2.47, "mean_absolute_difference_as_percent_of_the_mean_size": 3.5, "mean_absolute_difference_in_changes_between_members_as_percent_of_their_mean_size": 22.5}, "LDA against r²SCAN+rVV10": {"on_each_member's_sign": {"agree": 3, "disagree": 0}, "on_each_pair's_order": {"agree": 2, "disagree": 0, "too_close_to_tell": 1}, "mean_difference": 0.6, "mean_absolute_difference_as_percent_of_the_mean_size": 0.8, "mean_absolute_difference_in_changes_between_members_as_percent_of_their_mean_size": 5.0}, "HSE06 against r²SCAN+rVV10": {"on_each_member's_sign": {"agree": 3, "disagree": 0}, "on_each_pair's_order": {"agree": 2, "disagree": 0, "too_close_to_tell": 1}, "mean_difference": -5.47, "mean_absolute_difference_as_percent_of_the_mean_size": 7.7, "mean_absolute_difference_in_changes_between_members_as_percent_of_their_mean_size": 32.5}}}, {"quantity": "the polarisation that reverses by the layered hexagonal structure, in μC/cm²", "methods_and_checks": ["DFT, from structures that the learned potential PET-MAD proposed. Each semilocal functional has its own relaxations, and any other method is a single point on those of r²SCAN+rVV10. A film is a bulk cell, strained from its own composition's stress-free wurtzite phase. The nearest checks against measurements follow, for r²SCAN+rVV10. The polarisation, against the remanent one of AlScN, AlBN, AlYN, AlGdN, GaScN and ZnMgO films: 7% off on 15 values (mark 10%); the changes are 37% off; 6 of 6 go the right way. This met our marks."], "members": [{"member": "n = 0 (Al32Sc16N48)", "r²SCAN+rVV10": 117.2, "r²SCAN": 117.7, "PBEsol": 115.6, "LDA": 116.3}, {"member": "n = 4 (Al28Sc16Ga4N48)", "r²SCAN+rVV10": 117.9, "r²SCAN": 118.3, "PBEsol": 116.9, "LDA": 117.7}, {"member": "n = 8 (Al24Sc16Ga8N48)", "r²SCAN+rVV10": 118.9, "r²SCAN": 119.2, "PBEsol": 118.3, "LDA": 119.4}], "agreement": {"margin": 0.3, "all methods": {"on_each_member's_sign": {"agree": 3, "disagree": 0}, "on_each_pair's_order": {"agree": 3, "disagree": 0}}, "r²SCAN against r²SCAN+rVV10": {"on_each_member's_sign": {"agree": 3, "disagree": 0}, "on_each_pair's_order": {"agree": 3, "disagree": 0}, "mean_difference": 0.4, "mean_absolute_difference_as_percent_of_the_mean_size": 0.3, "mean_absolute_difference_in_changes_between_members_as_percent_of_their_mean_size": 11.8}, "PBEsol against r²SCAN+rVV10": {"on_each_member's_sign": {"agree": 3, "disagree": 0}, "on_each_pair's_order": {"agree": 3, "disagree": 0}, "mean_difference": -1.07, "mean_absolute_difference_as_percent_of_the_mean_size": 0.9, "mean_absolute_difference_in_changes_between_members_as_percent_of_their_mean_size": 58.8}, "LDA against r²SCAN+rVV10": {"on_each_member's_sign": {"agree": 3, "disagree": 0}, "on_each_pair's_order": {"agree": 3, "disagree": 0}, "mean_difference": -0.2, "mean_absolute_difference_as_percent_of_the_mean_size": 0.5, "mean_absolute_difference_in_changes_between_members_as_percent_of_their_mean_size": 82.4}}}]}